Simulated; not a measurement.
{"formula": "Sr(NO3)2", "space_group": "Pa-3", "property": "relaxed structure and ground state", "method": {"name": "r²SCAN", "program": "VASP 6.6.1", "in_general": "The crystal is relaxed with density functional theory in VASP, a plane-wave PAW code, using r²SCAN, a meta-GGA functional, with spin. DFT starts from a learned potential's guess (PET-MAD or PET-OMat) where that lies near the starting structure, and from the starting structure too where the guess goes far. A few collinear magnetic orders are tried wherever a moment survives, and the relaxation keeps the starting symmetry unless such an order lowers it. All this is at 0 K, for perfectly ordered crystals, without zero-point energy, spin–orbit coupling, a Hubbard U or long-range dispersion forces. VASP gives the energies, forces and stresses, and our own optimiser moves the atoms and the cell, with the stress corrected for the finite cutoff."}, "values": {"volume_Å3_per_atom": 13.02, "density_g_per_cm3": 3.0, "formation_energy_eV_per_atom": -1.171, "cohesive_energy_eV_per_atom": 4.3, "band_gap_eV": 4.39, "least_direct_gap_eV": 4.39, "magnetic_order": "none"}, "structure": {"cell": {"a": 7.769}, "sites": [["Sr", "4a", 0, 0, 0], ["N", "8c", 0.3409, 0.3409, 0.3409], ["O", "24d", 0.0277, 0.73, 0.7804]], "relaxed_in": "r²SCAN", "starting_structure": "a measured one from the Crystallography Open Database", "before_relaxation": {"space_group": "Pa-3", "cell": {"a": 7.781}, "sites": [["Sr", "4a", 0, 0, 0], ["N", "8c", 0.3451, 0.3451, 0.3451], ["O", "24d", 0.0246, 0.7262, 0.785]]}}, "measured": ["Measured at an unlisted temperature: a = 7.781 Å (Nowotny and Heger, Acta Crystallographica C, 1983; COD 9011344). The relaxed volume is 0.5% smaller. In the measured cell, the relaxed fractional coordinates put every atom within 0.06 Å of its measured place."], "notes_on_the_results": {"notes": ["Relaxed Sr(NO₃)₂: space group Pa-3, 36 atoms in the primitive cell, 13.02 Å³ per atom, 3.00 g/cm³", "Neighbours: Sr has 12 O (6 at 2.71 and 6 at 2.83 Å) [distorted SrO₁₂ cuboctahedron]. N has 3 O at 1.25 Å. O has 1 N at 1.25 Å and 2 Sr at 2.71 and 2.83 Å.", "Formation energy: −1.171 eV per atom, from fcc Sr (space group Fm-3m, ferromagnetic in r²SCAN, unlike the real metal; the moments lower it by about 8 meV per atom), N₂ molecules and O₂ molecules.", "Magnetism: no moments survive from a start with parallel spins.", "Band gap (r²SCAN): 4.39 eV, direct, at Γ."]}, "run_times": {"this_calculation": ["The learned potential PET-MAD, first guess at the structure, which DFT may not use (36 atoms): 12 s on 4 vCPUs (Intel Xeon).", "VASP, r²SCAN single point, 2 runs (36 atoms): 7.4 min (3×3×3 k-mesh, spin-polarised, light settings) and 7.7 min (54 k-points) on 4 vCPUs (Intel Xeon).", "The learned potential PET-OMat, finite-difference Hessian to precondition DFT's relaxation (36 atoms): 12 s on 4 vCPUs (AMD EPYC).", "VASP, r²SCAN relaxation (36 atoms, 3×3×3 k-mesh, 3 steps): 3.8 min on 16 vCPUs (AMD EPYC).", "VASP, r²SCAN single point with band energies (36 atoms, 3×3×3 k-mesh, bands at 24 k-points): 9.6 min on 16 vCPUs (AMD EPYC).", "Together these used 4.6 vCPU-hours."]}}